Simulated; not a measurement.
{"formula": "La3Co4Sn4", "space_group": "C2/m", "property": "magnetic ground state among collinear orders", "method": {"name": "r²SCAN", "program": "dft", "known_error": "On metals of V to Ni other than oxides and halides in our tests, it told rightly whether a magnet has a net moment or is an antiferromagnet in 82 of 96, made strong magnets' net moments 14% too large on average, and gave moments to 13 of 22 that have no magnetic order. Its competing phases and elements may have used any of our builds. Put on one zero, their energies agreed within 0.13 meV per atom in nine of ten, but about one magnetic run in fifty ended in another state."}, "notes": ["The moments are spins alone, and a site's is that within a sphere whose radius is about 0.4 of its atom's shortest bond.", "A label such as La1 counts that element's sites, in the structure's order.", "The values with spin–orbit coupling rest on a further run, with no atom moved and the spins started along c. All the others leave it out.", "r²SCAN puts the magnetic metals Cr, Fe and Co too low in energy beside many of their compounds, so one that has been made can seem unstable, most of all where that element is among its competing phases.", "Plain r²SCAN's moments in the antiferromagnetic metals that we tested were about right where the measured ones are large, but 1 to 2 μB too high where those are about 2 μB or less. Plain r²SCAN also gives moments, small or large, to many metals that have no magnetic order."], "caution": "Some of these results are doubtful; see the notes after them.", "values": {"magnetic_order": "antiferromagnetic", "kind_of_order_is_decided_in_this_method": true, "net_moment_μB_per_formula_unit": 0.0, "site_moments_μB": {"La1": [0.13, -0.13], "Co1": [1.66, -1.66], "Co2": [1.74, -1.74]}, "with_spin_orbit": {"sizes_of_spin_moments_μB": {"Co": 1.7}}, "without_it_on_the_same_k_points": {"sizes_of_spin_moments_μB": {"Co": 1.7}}, "list_of_orders_from_another_structure_or_filling": [{"order": "spins opposed in all of the Co1–Co1 pairs at 3.16 Å, none of the Co1–Co2 pairs at 4.47 Å and all of the Co2–Co2 pairs at 5.17 Å", "energy_meV_per_magnetic_atom": -49}, {"order": "spins opposed in all of the Co1–Co1 pairs at 3.16 Å, none of the Co1–Co2 pairs at 4.47 Å and none of the Co2–Co2 pairs at 5.17 Å", "energy_meV_per_magnetic_atom": -42}, {"order": "spins opposed in all of the Co1–Co1 pairs at 3.16 Å, half of the Co1–Co2 pairs at 4.47 Å and none of the Co2–Co2 pairs at 5.17 Å", "energy_meV_per_magnetic_atom": -40}, {"order": "the ground state's order (spins opposed in half of the Co1–Co1 pairs at 3.16 Å, half of the Co1–Co2 pairs at 4.47 Å and none of the Co2–Co2 pairs at 5.17 Å)", "energy_meV_per_magnetic_atom": -37}, {"order": "parallel spins", "energy_meV_per_magnetic_atom": 0}]}, "structure": {"cell": {"a": 25.581, "b": 4.483, "c": 4.602, "beta": 97.31}, "sites": [["La", "2a", 0, 0, 0], ["La", "4i", 0.1581, 0, 0.6841], ["Co", "4i", 0.2499, 0, 0.2749], ["Co", "4i", 0.4022, 0, 0.9478], ["Sn", "4i", 0.3008, 0, 0.8035], ["Sn", "4i", 0.4435, 0, 0.4721]], "relaxed_in": "r²SCAN", "starting_structure": "a guess, made by putting other elements into a structure that a learned potential had relaxed, and scaling its cell"}, "ground_state": {"method": "r²SCAN", "program": "dft", "energy_above_hull_meV_per_atom": 186}, "notes_on_the_results": {"notes": ["By their coarse meshes of k-points, the list's energies can be several meV off.", "The runs in the list of orders had another structure, spin state or filling of the orbitals than the ground state, so their energies don't measure the coupling of its spins.", "The crystal's relaxation began in space group Immm with 11 atoms in the primitive cell, and didn't keep that symmetry.", "Spins are opposed in all of the Co1–Co1 pairs at 3.05 Å and in none at 3.38 Å. The spins form alternating (001) layers, 1.2 to 2.1 Å apart.", "This is the lowest state found from 21 collinear starts. The list's distances and energies, per Co, are from rougher runs with fewer k-points, on the structure to which parallel spins first relaxed. With the two compared states relaxed and with the full k-points, this state lies 32 meV per Co below parallel spins. The order that is lowest in the list ends 7.1 meV per Co above this one. The list leaves out further states, from −35 up.", "Parallel spins gain 51 meV per Co by a distortion that changes the crystal's symmetry, to which an opposed order led, and the comparison allows for that."]}}